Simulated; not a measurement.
{"formula": "Pd6Al2B", "space_group": "Fm-3m", "property": "orbital make-up of the electronic states", "method": {"name": "r²SCAN, with Löwdin's projections of the states", "program": "our DFT code", "known_error": "In our tests on 61 crystals, our DFT code and VASP agreed within 0.05 eV on a centre and 1 point on a share nine times in ten, but another choice of orbitals often changes a share by 10 to 60% of itself, and typically moves a centre by 0.1 eV, or by 0.3 for an early metal's d and 0.7 for a metal's p."}, "notes": ["Our DFT code projects the states on free atoms' orbitals, made orthogonal by Löwdin's method, and our own script averages over energy, so counts and shares are approximate.", "A shell's centre is the mean energy of the middle 80% of its filled states, over all its element's atoms, and its marks are the means around their 10% and 90% points. Its count includes its share of the bonds, so a formally empty shell has one too.", "Energies are from the Fermi level, and states are counted down to −12 eV, or −17 for Al 3p and B 2p. A shell may have gaps between its marks, so its centre is a mean and needn't be a level. Weight in a distant band can pull a mark far out, and the centre too.", "Densities of states are of both spins, and are converged to about 5%, except beside narrow peaks and in dips. Those at the Fermi level are averaged over about 0.1 eV, so beside a steep edge they take in its tail.", "The rest of the states lies in shells that aren't named, such as most elements' outer s, or in no orbital, as between the atoms. Most metals' empty p shells aren't projected on, so their neighbours' counts and shares take in part of that weight."], "values": {"filled_shells": {"Pd 4d": {"electrons_per_atom": 9.3, "centre_eV": -3.8, "lower_mark_eV": -6.1, "upper_mark_eV": -1.9}, "Al 3p": {"electrons_per_atom": 1.9, "centre_eV": -4.21, "lower_mark_eV": -6.8, "upper_mark_eV": -1.0}, "B 2p": {"electrons_per_atom": 2.2, "centre_eV": -5.98, "lower_mark_eV": -7.5, "upper_mark_eV": -2.1}}, "states_at_the_fermi_level_per_eV_per_atom": 0.38, "mean_states_per_eV_per_atom_in_ranges_from_the_fermi_level": {"−1.5 to 0 eV": 0.32, "−0.3 to 0 eV": 0.23, "0 to 0.3 eV": 0.47, "0 to 1.5 eV": 0.33}, "shares_at_the_fermi_level_percent": {"Pd 4d": 52, "Al 3p": 29, "B 2p": 7, "the rest": 12}, "states_at_the_fermi_level_per_eV_per_atom_of_its_element": {"Pd 4d": 0.29, "Al 3p": 0.5, "B 2p": 0.24}}, "structure": {"cell": {"a": 7.961}, "sites": [["Pd", "24e", 0.2557, 0, 0], ["Al", "8c", 0.25, 0.25, 0.25], ["B", "4a", 0, 0, 0]], "relaxed_in": "r²SCAN", "starting_structure": "a calculated one from the Alexandria database"}, "ground_state": {"method": "r²SCAN", "program": "our DFT code", "energy_above_hull_meV_per_atom": 68, "magnetic_order": "none"}, "notes_on_the_results": {"notes": ["Within 1.5 eV of the Fermi level the density of states, per eV and atom and averaged over about 0.1 eV, is highest (1.10) at the lower end of that range. Within 1.5 eV of the Fermi level it is lowest (0.095) at −0.65 eV."]}, "run_times": {"this_property": ["Our DFT code, r²SCAN single point with density of states (9 atoms, 8×8×8 k-mesh, 14×14×14 k-mesh for the density of states): 18 s on 4 vCPUs (AMD EPYC)."]}}